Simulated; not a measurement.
{"formula": "Rb3Co2H9", "space_group": "P6_3/mmc", "property": "refractive index and optical absorption", "method": {"name": "r²SCAN by independent particles, moved to HSE06's gap, without excitons, local fields, phonons or spin–orbit coupling", "program": "dft"}, "notes": ["The onsets share the error of HSE06's gap. In our tests on eight compounds of Cr, Fe, Co or Ni without moments, HSE06's gap was always wider than the measured one, by 0.5 to 2.3 eV, about as much as it lay above plain r²SCAN's.", "The remaining notes are on the crystal's structure and ground state.", "The gap in r²SCAN is typically 20 to 30% too narrow, by our tests."], "caution": "Some of these results are doubtful; see the notes after them.", "values": {"refractive_index_at_long_wavelengths": 1.67, "electronic_permittivity": 2.79, "refractive_index_at_589_nm": 1.7, "refractive_index_at_589_nm_by_polarisation": {"across c": 1.66, "along c": 1.77}, "birefringence_at_long_wavelengths": 0.098, "birefringence_at_589_nm": 0.11, "abbe_number": 32, "onset_of_direct_absorption_at_1_per_μm_eV": 4.03, "onset_above_band_gap_eV": 0.09, "onset_of_direct_absorption_at_10_per_μm_eV": 6.22, "direct_absorption_at_589_nm_per_μm": 0, "efficiency_of_an_ideal_solar_cell_0.5_μm_thick_by_direct_absorption_percent": 0.0}, "structure": {"cell": {"a": 5.845, "c": 14.08}, "sites": [["Rb", "2b", 0, 0, 0.25], ["Rb", "4f", "1/3", "2/3", 0.0847], ["Co", "4f", "1/3", "2/3", 0.6712], ["H", "6h", 0.5418, 0.0836, 0.25], ["H", "12k", 0.2175, 0.435, 0.605]], "relaxed_in": "r²SCAN", "starting_structure": "a guess, made by putting other elements into a known structure and scaling its cell"}, "ground_state": {"method": "r²SCAN", "program": "dft", "energy_above_hull_meV_per_atom": 0, "magnetic_order": "none"}, "notes_on_the_results": {"notes": ["The shift to HSE06's gap, of 2.05 eV, is probably set by d or f levels. It would then be false for the other transitions, and this spectrum far from the real one.", "Every transition is moved up by 2.05 eV, which makes the least direct gap 3.96 eV, as in HSE06. The band gap in HSE06 is 3.94 eV, and without phonons nothing is absorbed between the two.", "The transition across r²SCAN's least direct gap, at M, is forbidden or nearly so: its Kane energy 2|p|²/m is under 0.01 eV. The first transition at that point whose mean Kane energy is 1 eV or more lies 2.26 eV higher.", "The polarisations' onsets lie close together: their spread, from where one reaches 1 per μm to where all do, is 0.03 eV.", "Up to 11 eV, the mean ε₂, smoothed by 0.1 eV, has peaks of 0.38 at 4.4 eV, 6.0 at 6.5 eV, 4.3 at 8.4 eV and 2.0 at 9.9 eV.", "The shift exceeds the gap that it corrects, so the strength of the absorption near the edge is uncertain.", "If this gap lies between the filled and the empty d levels of Co, HSE06 may overstate it, since in pyrite it sets such levels over 1 eV farther apart than GW does (Zhang and Jiang, 2021, Front. Chem. 9, 747972). The onsets would then be too high, and the index too low."], "on_the_method": {"known_error": "In our test on pyrite, in which so large a shift was set by d levels, this method put the edge of absorption over 1 eV too high."}}, "run_times": {"this_property": ["HSE06 single point with band energies (28 atoms, 32 k-points, bands at 2 k-points): 40 s on 16 vCPUs (Intel Xeon).", "r²SCAN single point with independent-particle optics (28 atoms, 50 k-points, 178 bands, k·p interpolation between the k-points): 1.7 min on 4 vCPUs (Intel Xeon).", "r²SCAN single point with independent-particle optics (28 atoms, 50 k-points, 1 k-point for the optics, 61 empty bands): 30 s on 4 vCPUs (Intel Xeon).", "Together these used 20 vCPU-minutes."]}}